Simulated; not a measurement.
{"material": "amorphous SiO₂/largely crystalline HfO₂ with an oxide layer of 75% Ge and 25% Zr", "family": "dipole layers between amorphous silica and largely crystalline hafnia", "design": {"dopant": "Zr", "codopant": "Ge", "share": 75}, "added_cations_1e14_per_cm2": {"Ge": 5.44, "Zr": 1.81}, "method": "Learned potentials made this structure. NEP89 quenched the two films, and PET-MAD relaxed them, and then, with every mass set to 25 u, melted the middle of the stack at 5000 K, held it at 3200 K for 4.5 ps, cooled it to 1400 K in 9 ps and then to 100 K, and relaxed it. r²SCAN at 500 eV (PAW, Γ point, dipole correction) then relaxed it for up to 12 steps, towards 0.12 eV/Å. Atoms tagged 0 stayed where the potentials put them, and those tagged 2 moved as one body. The undoped stacks' and crystalline oxides' values were calculated beforehand in the DFT code, with the same PAW files. A threshold shift is the vacuum step of a blank, which is the same stack with a layer of HfO₂, less this stack's.", "check_against_measurements": "This method missed its check: for six elements, differences between mean shifts were 0.32 V off, where 0.25 was allowed and predicting no change gives 0.44. That supports a large change's direction, and not its size. The other quantities are unchecked. No measured shift was compared for Ge. No measured shift was compared for Zr.", "limits": "There is no silicon channel, gate metal or fixed charge, and the layer was put at the interface by hand. The potentials have no explicit long-range electrostatics. PET-MAD's energies favour large dipoles more than r²SCAN's do, so it probably exaggerates differences between layers. The slab's free faces can set its gap. The melt's height is fixed by an assumed volume for each oxide, which the added thickness mostly repeats.", "note": "This is one small glass. Its step scatters from glass to glass by 0.6 to 1.2 V, depending on the layer, so only the mean of many is a prediction. A state's shares are as the DFT code divides it among the atoms, and another division would give other shares.", "zero_of_the_shifts": "The blank only adds HfO₂ to HfO₂, which should shift nothing, yet its vacuum step lies 0.26 ± 0.05 V from that of the stack with no layer, for an unknown cause. So the zero of these shifts is unsure by about that much, and those from the blank were mostly more negative than the measured ones. This layer's mean shift is negative from the blank and positive from the stack with no layer, so the calculation doesn't show which way it moves a threshold.", "threshold_shift_of_all_cells_V": {"mean": -0.076, "standard_error": 0.07, "cells": 124, "mean_from_the_stack_with_no_layer": 0.179}, "r2SCAN": {"vacuum_step_hafnia_less_silica_eV": -0.569, "slab_gap_eV": 3.28, "highest_filled_state_shares": {"O": 0.96, "Si": 0.0, "Hf": 0.04, "Ge": 0.0, "Zr": 0.0}, "lowest_empty_state_shares": {"O": 0.58, "Si": 0.03, "Hf": 0.07, "Ge": 0.27, "Zr": 0.05}, "threshold_shift_V": -0.486, "largest_force_left_eV_per_angstrom": 0.103, "dopants": {"Ge": {"effective_coordination_number": 4.2, "oxygen_bond_angstrom": 1.778, "share_of_its_oxygens_on_Si": 0.26, "share_of_its_oxygens_on_Hf": 0.7}, "Zr": {"effective_coordination_number": 3.8, "oxygen_bond_angstrom": 2.002, "share_of_its_oxygens_on_Si": 0.44, "share_of_its_oxygens_on_Hf": 0.67}}, "Si_O_Si_bridges": 42, "oxygens_on_one_Si": 12, "O_O_bonds": 0}, "structure_from_the_learned_potentials": {"cell_angstrom": [10.5, 10.5, 29.0], "elements": "O Si O O O Si Si Si Si O O Si O O Si O O Si O O O Si O O O O O Si Si Si O O O O O Si O Si O Si O O O Si Si O O O Si Si O O Si O Si O O O O O O Si O O Si O O O O O O Si Hf O O Hf O Hf O Hf O O Hf O Hf O O O O O Hf Hf Hf O O Hf O O O Hf O Hf O Hf O O O O Hf Hf Hf Hf O Hf O O O Hf O O O O O Hf O Hf O O O O Hf O O O O Hf O O O O O Hf O O O O O Ge Ge O O O Zr O O Zr O O O Ge O Ge O Ge O O O Ge", "tags": "000101101000011110101101111000110100010111000001100111101000011001010111222211211122221111112221221122221111221112222112212122111112211121222211111111111111111111111111", "positions_angstrom": [[9.705, 2.914, 5.178], [5.353, 4.503, 6.588], [2.316, 9.972, 5.702], [6.169, 3.585, 10.447], [0.91, 6.389, 7.518], [10.246, 3.82, 14.065], [5.418, 1.692, 13.75], [0.956, 6.766, 5.919], [0.337, 6.761, 10.973], [6.154, 0.969, 7.784], [7.594, 1.298, 5.616], [10.492, 2.656, 8.328], [0.578, 3.699, 7.232], [7.645, 8.524, 10.028], [4.826, 2.783, 10.858], [1.414, 7.288, 9.862], [1.951, 10.293, 10.32], [9.18, 1.547, 5.954], [5.296, 9.842, 9.794], [6.654, 5.392, 6.209], [1.266, 3.068, 11.217], [2.198, 10.408, 11.92], [1.204, 1.643, 8.706], [6.231, 8.894, 12.208], [3.188, 7.093, 18.074], [6.539, 2.634, 14.384], [9.733, 4.008, 12.521], [7.882, 5.614, 7.214], [3.874, 9.891, 6.239], [2.011, 6.292, 8.704], [10.416, 7.597, 12.247], [6.648, 6.153, 10.01], [5.508, 2.968, 6.071], [1.338, 5.556, 11.642], [10.183, 0.298, 5.604], [0.75, 9.684, 6.168], [4.953, 0.424, 5.536], [7.966, 7.041, 9.537], [9.308, 1.839, 7.553], [2.172, 4.348, 10.86], [9.902, 10.403, 9.853], [3.696, 3.916, 11.141], [0.666, 5.363, 5.096], [6.073, 1.426, 6.218], [3.725, 6.947, 6.401], [9.153, 5.271, 6.37], [5.13, 4.514, 8.209], [2.143, 4.804, 9.306], [10.145, 3.05, 11.256], [10.303, 4.247, 5.911], [4.221, 5.457, 5.944], [9.816, 3.322, 9.68], [0.866, 0.092, 9.152], [7.385, 0.448, 10.729], [6.34, 4.701, 9.318], [3.804, 10.355, 7.803], [9.519, 1.659, 11.72], [2.442, 7.147, 5.465], [4.506, 8.368, 6.164], [0.769, 9.697, 7.801], [0.193, 8.203, 5.702], [6.575, 9.523, 10.703], [5.721, 0.107, 14.101], [7.91, 7.113, 7.865], [4.909, 0.551, 8.753], [0.886, 10.037, 12.776], [7.689, 4.542, 8.436], [4.383, 1.795, 9.652], [3.37, 6.848, 7.998], [8.848, 9.735, 12.324], [9.408, 6.498, 10.154], [8.966, 0.282, 11.11], [0.889, 6.574, 23.466], [0.88, 2.572, 21.898], [0.889, 5.097, 22.082], [4.387, 1.32, 23.478], [9.674, 3.832, 20.196], [4.565, 8.233, 19.315], [2.638, 5.424, 23.898], [9.832, 10.094, 16.273], [3.8, 9.019, 15.238], [7.652, 3.394, 17.734], [6.136, 3.983, 22.372], [6.139, 0.172, 23.904], [0.885, 1.317, 23.478], [7.885, 10.351, 22.084], [8.123, 0.868, 19.316], [2.868, 4.167, 13.687], [2.857, 3.859, 20.259], [1.633, 7.566, 14.297], [9.226, 2.431, 18.801], [2.185, 0.602, 18.509], [7.887, 6.573, 23.468], [4.383, 7.821, 21.89], [0.887, 10.352, 22.076], [4.355, 0.278, 16.23], [2.636, 2.614, 23.852], [7.882, 2.573, 21.892], [6.155, 8.647, 17.886], [0.868, 8.122, 19.72], [6.139, 7.863, 23.846], [7.886, 1.322, 23.476], [4.388, 10.348, 22.089], [2.637, 3.982, 22.376], [9.43, 1.439, 16.97], [6.053, 1.148, 16.726], [0.927, 9.444, 17.993], [1.043, 9.672, 15.408], [6.136, 9.235, 22.374], [9.636, 9.238, 22.362], [7.616, 9.533, 13.822], [2.139, 8.224, 16.388], [6.693, 8.113, 15.054], [4.387, 6.568, 23.473], [2.63, 7.866, 23.843], [9.629, 2.618, 23.854], [7.882, 7.823, 21.883], [1.033, 4.276, 19.379], [5.636, 6.523, 19.353], [9.638, 5.428, 23.896], [4.386, 5.097, 22.083], [3.96, 1.842, 14.594], [9.637, 7.868, 23.833], [7.613, 2.169, 16.019], [4.383, 2.569, 21.893], [2.635, 9.234, 22.368], [8.549, 8.944, 17.37], [2.706, 1.238, 16.773], [10.19, 4.25, 17.751], [6.02, 9.332, 20.256], [7.787, 9.516, 19.359], [9.638, 0.174, 23.894], [6.137, 5.422, 23.896], [9.579, 8.952, 20.144], [2.647, 9.022, 20.145], [6.41, 4.965, 18.456], [2.632, 0.171, 23.897], [2.268, 4.278, 17.727], [7.886, 5.1, 22.081], [0.889, 7.822, 21.88], [6.134, 2.614, 23.847], [9.635, 3.985, 22.377], [7.777, 6.247, 17.095], [0.851, 6.228, 19.489], [9.364, 8.615, 14.637], [2.615, 1.391, 12.432], [4.979, 4.827, 17.194], [3.36, 5.49, 17.3], [7.203, 7.903, 16.72], [0.745, 2.514, 14.256], [8.343, 0.442, 15.027], [5.756, 3.679, 19.94], [4.516, 8.398, 13.449], [3.776, 6.609, 13.237], [3.652, 9.574, 17.76], [9.785, 5.534, 16.427], [3.869, 1.32, 19.374], [2.975, 6.23, 15.744], [5.206, 1.963, 12.19], [2.447, 2.474, 13.789], [9.037, 3.821, 15.153], [4.258, 2.79, 20.106], [0.548, 5.182, 14.6], [2.358, 5.85, 14.076], [0.456, 7.057, 16.756], [0.771, 1.984, 18.971], [3.395, 9.387, 12.263], [0.357, 8.616, 13.633]]}, "structure_after_r2SCAN": {"cell_angstrom": [10.5, 10.5, 29.0], "elements": "O Si O O O Si Si Si Si O O Si O O Si O O Si O O O Si O O O O O Si Si Si O O O O O Si O Si O Si O O O Si Si O O O Si Si O O Si O Si O O O O O O Si O O Si O O O O O O Si Hf O O Hf O Hf O Hf O O Hf O Hf O O O O O Hf Hf Hf O O Hf O O O Hf O Hf O Hf O O O O Hf Hf Hf Hf O Hf O O O Hf O O O O O Hf O Hf O O O O Hf O O O O Hf O O O O O Hf O O O O O Ge Ge O O O Zr O O Zr O O O Ge O Ge O Ge O O O Ge", "tags": "000101101000011110101101111000110100010111000001100111101000011001010111222211211122221111112221221122221111221112222112212122111112211121222211111111111111111111111111", "positions_angstrom": [[9.705, 2.914, 5.178], [5.353, 4.503, 6.588], [2.316, 9.972, 5.702], [6.198, 3.566, 10.433], [0.91, 6.389, 7.518], [10.304, 3.781, 14.011], [5.456, 1.653, 13.724], [0.956, 6.766, 5.919], [0.34, 6.728, 10.976], [6.154, 0.969, 7.784], [7.594, 1.298, 5.616], [10.492, 2.656, 8.328], [0.578, 3.699, 7.232], [7.68, 8.518, 10.008], [4.851, 2.772, 10.847], [1.412, 7.277, 9.867], [2.034, 10.269, 10.253], [9.18, 1.547, 5.954], [5.328, 9.843, 9.778], [6.654, 5.392, 6.209], [1.3, 3.05, 11.184], [2.258, 10.35, 11.861], [1.204, 1.643, 8.706], [6.27, 8.863, 12.169], [3.226, 7.042, 17.998], [6.574, 2.602, 14.348], [9.765, 4.011, 12.479], [7.882, 5.614, 7.214], [3.874, 9.891, 6.239], [2.011, 6.292, 8.704], [10.402, 7.534, 12.259], [6.656, 6.147, 10.005], [5.508, 2.968, 6.071], [1.378, 5.536, 11.629], [10.183, 0.298, 5.604], [0.75, 9.684, 6.168], [4.953, 0.424, 5.536], [7.983, 7.029, 9.533], [9.308, 1.839, 7.553], [2.203, 4.333, 10.837], [9.952, 10.394, 9.862], [3.731, 3.917, 11.103], [0.666, 5.363, 5.096], [6.073, 1.426, 6.218], [3.725, 6.947, 6.401], [9.153, 5.271, 6.37], [5.13, 4.514, 8.209], [2.153, 4.8, 9.286], [10.18, 3.04, 11.234], [10.303, 4.247, 5.911], [4.221, 5.457, 5.944], [9.831, 3.333, 9.67], [0.901, 0.087, 9.146], [7.427, 0.44, 10.71], [6.342, 4.696, 9.318], [3.804, 10.355, 7.803], [9.558, 1.654, 11.706], [2.442, 7.147, 5.465], [4.506, 8.368, 6.164], [0.769, 9.697, 7.801], [0.193, 8.203, 5.702], [6.611, 9.518, 10.683], [5.778, 0.074, 14.053], [7.91, 7.113, 7.865], [4.909, 0.551, 8.753], [0.923, 9.946, 12.652], [7.689, 4.542, 8.436], [4.385, 1.794, 9.641], [3.37, 6.848, 7.998], [8.881, 9.723, 12.304], [9.415, 6.464, 10.147], [9.005, 0.274, 11.105], [0.893, 6.58, 23.348], [0.884, 2.578, 21.78], [0.892, 5.104, 21.964], [4.391, 1.326, 23.36], [9.677, 3.804, 20.09], [4.587, 8.193, 19.252], [2.642, 5.43, 23.78], [9.893, 10.047, 16.231], [3.853, 8.965, 15.179], [7.681, 3.336, 17.661], [6.14, 3.99, 22.254], [6.143, 0.178, 23.786], [0.889, 1.323, 23.36], [7.889, 10.357, 21.966], [8.14, 0.793, 19.194], [2.927, 4.1, 13.623], [2.887, 3.869, 20.142], [1.707, 7.5, 14.209], [9.254, 2.367, 18.734], [2.216, 0.53, 18.468], [7.891, 6.579, 23.35], [4.387, 7.827, 21.772], [0.891, 10.358, 21.958], [4.395, 0.211, 16.192], [2.639, 2.62, 23.734], [7.886, 2.58, 21.774], [6.203, 8.594, 17.814], [0.872, 8.081, 19.622], [6.143, 7.869, 23.728], [7.89, 1.328, 23.358], [4.392, 10.354, 21.971], [2.641, 3.988, 22.258], [9.487, 1.397, 16.902], [6.098, 1.085, 16.668], [0.948, 9.39, 17.854], [1.063, 9.579, 15.263], [6.14, 9.241, 22.256], [9.64, 9.244, 22.244], [7.657, 9.481, 13.797], [2.187, 8.146, 16.299], [6.714, 8.051, 14.99], [4.391, 6.574, 23.355], [2.634, 7.872, 23.725], [9.633, 2.624, 23.736], [7.886, 7.829, 21.765], [1.042, 4.235, 19.288], [5.692, 6.495, 19.257], [9.642, 5.435, 23.778], [4.39, 5.103, 21.965], [3.991, 1.775, 14.558], [9.641, 7.875, 23.715], [7.646, 2.111, 15.97], [4.387, 2.576, 21.775], [2.639, 9.24, 22.25], [8.589, 8.884, 17.288], [2.698, 1.113, 16.699], [10.21, 4.185, 17.668], [6.01, 9.33, 20.151], [7.793, 9.45, 19.275], [9.642, 0.18, 23.776], [6.141, 5.428, 23.778], [9.604, 8.929, 20.033], [2.628, 9.057, 20.028], [6.462, 4.931, 18.375], [2.636, 0.178, 23.779], [2.268, 4.233, 17.623], [7.89, 5.107, 21.963], [0.893, 7.829, 21.762], [6.138, 2.621, 23.729], [9.639, 3.992, 22.259], [7.82, 6.193, 17.016], [0.86, 6.192, 19.384], [9.389, 8.551, 14.598], [2.646, 1.337, 12.378], [5.011, 4.772, 17.142], [3.39, 5.43, 17.238], [7.245, 7.841, 16.648], [0.784, 2.462, 14.174], [8.379, 0.384, 14.996], [5.787, 3.676, 19.862], [4.562, 8.32, 13.402], [3.833, 6.533, 13.154], [3.727, 9.523, 17.721], [9.824, 5.475, 16.351], [3.904, 1.335, 19.245], [3.045, 6.173, 15.67], [5.224, 1.938, 12.165], [2.493, 2.416, 13.741], [9.098, 3.777, 15.092], [4.281, 2.797, 19.993], [0.627, 5.125, 14.533], [2.416, 5.784, 14.011], [0.519, 6.983, 16.651], [0.804, 1.917, 18.91], [3.456, 9.339, 12.219], [0.411, 8.58, 13.621]]}, "run_times": ["melt and quench of 2 cells with the learned potential PET-MAD, 64 runs (168 atoms): 2,061 to 5,232 s each on 4 vCPUs (AMD EPYC, Intel Xeon).", "r²SCAN relaxation, 128 runs (168 atoms): 105 to 713 s each on 16 vCPUs (AMD EPYC, Intel Xeon).", "HSE06 single point, 3 runs (168 atoms): 410 to 518 s each on 16 vCPUs (AMD EPYC)."]}